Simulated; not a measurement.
{"formula": "Rb2KInF6", "space_group": "Fm-3m", "property": "large polarons", "method": {"name": "r²SCAN, by Fröhlich's model and Feynman's solution of it, from the band masses, the Born charges and the vibrations at Γ", "program": "dft", "known_error": "In our tests on six simple semiconductors and halides, the electrons' coupling lay within 20% of the value that follows from measurements in five (listed by Devreese, arXiv:cond-mat/0004497) and was half of it in CuCl (whose measured phonon we took from memory), and holes, edges of d or f bands and compounds of Pb, Bi or Po weren't tested."}, "notes": ["Spin–orbit coupling is left out. Where an edge is made of the levels of In, other than s levels, it can change that carrier's mass severalfold, and the other values change with the mass.", "Masses are in electron masses, at the polar phonons' energy from each band edge, and α is the Fröhlich coupling. The model leaves out short-range forces, which can trap a carrier whatever its α.", "The remaining notes are on the crystal's structure and ground state.", "A real form can lie above another if it is made at high pressure or temperature. DFT can also misrank two forms, as r²SCAN puts rutile above anatase, and hcp Co above bcc.", "The gap of a halide in r²SCAN is typically 25 to 35% too narrow, by our tests."], "caution": "Some of these results are doubtful; see the notes after them.", "structure": {"cell": {"a": 9.121}, "sites": [["Rb", "8c", 0.25, 0.25, 0.25], ["K", "4a", 0, 0, 0], ["In", "4b", 0.5, 0.5, 0.5], ["F", "24e", 0.2729, 0, 0]], "relaxed_in": "r²SCAN", "starting_structure": "a measured one from the Crystallography Open Database"}, "values": {"electron_frohlich_coupling": null, "electron_polaron_binding_meV": null, "electron_polaron_mass_m_e": null, "hole_frohlich_coupling": null, "hole_polaron_binding_meV": null, "hole_polaron_mass_m_e": null, "mean_longitudinal_polar_phonon_meV": null}, "ground_state": {"method": "r²SCAN", "program": "dft", "energy_above_hull_meV_per_atom": 15, "magnetic_order": "none"}, "notes_on_the_results": {"notes": ["A vibration at Γ is imaginary, at 79i cm⁻¹, so the crystal would distort. That vibration's kinetic energy is 100% F.", "ε∞ is 2.02. What follows is for the undistorted crystal, and leaves out any vibration that stays imaginary with the long wave's own field. By the others, 1/ε∞ − 1/ε₀, as a mean over directions, is 0.450. The longitudinal polar modes that screen most lie between 11 and 64 meV. One mean stands for them only roughly. Of all this, only ε∞ counts as a value.", "Electrons, at Γ: the conductivity mass is 0.55, and α uses ⟨√m⟩² = 0.55. Summed over the polar modes, α is 8.54, and with a mean phonon of 23 meV the length √(ħ/2mω) is 17.3 Å. The polaron is bound by 246 meV, and its mass is 26. The polaron's binding and mass are unsure, since so strongly coupled a carrier may well trap itself and hop, which a large polaron's model doesn't describe. None of these numbers for the electrons counts as a value, since the crystal would distort.", "Holes, at L: the conductivity mass is 2.4, and α uses ⟨√m⟩² = 3.8, over 2 bands. Summed over the polar modes, α is 22.46, and with a mean phonon of 23 meV the length √(ħ/2mω) is 6.6 Å. The polaron is bound by 1310 meV, and its mass is 7800. The bands' mixing, which is left out, would make the polaron heavier. By direction and band, the masses run from about 1.2 to 52 or more, so one mass stands for them only roughly. The polaron's binding and mass are unsure, since so strongly coupled a carrier may well trap itself and hop, which a large polaron's model doesn't describe. None of these numbers for the holes counts as a value, since the crystal would distort.", "The remaining notes are on the crystal's structure and ground state.", "The crystal lies 15 meV per atom above another structure of this formula, a measured one (COD 1529484) in space group P2_1/c."]}, "run_times": {"this_property": ["r²SCAN DFPT Γ-point phonons, permittivity and Born charges with their ground state (10 atoms, 4×4×4 k-mesh, further k-points of its own for the field's response): 51 s on 4 vCPUs (Intel Xeon 6975P-C).", "r²SCAN single point with band energies, 2 runs (10 atoms, 4×4×4 k-mesh): 13 s (bands at 49 k-points) and 15 s (bands at 35 k-points) on 4 vCPUs (Intel Xeon).", "Together these used 5.3 vCPU-minutes."]}}